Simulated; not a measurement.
{"formula": "PdAu4Zn", "space_group": "C2/m", "property": "Bader charges", "method": {"name": "r²SCAN, with Bader's analysis of the density", "program": "our DFT code", "known_error": "In our tests on over 100 crystals, our DFT code's and VASP's mean charges of an element differed by 0.01 e in the median, and by about 0.3 e at most, in perchlorates, where our DFT code's match a calculation with all the electrons."}, "notes": ["A Bader charge is not an oxidation state: in a salt it's usually smaller, and in an alloy it also counts how the atoms share the space.", "Our own script averages the atoms' charges, and gives any maximum of the density on a bond between two like atoms of a non-metal or metalloid to those atoms.", "Electrons between the atoms, as in an electride, count as an atom's unless the density has a maximum there.", "The values leave out spin–orbit coupling."], "structure": {"cell": {"a": 4.87, "b": 8.864, "c": 4.807, "beta": 107.65}, "sites": [["Pd", "2a", 0, 0, 0], ["Au", "4g", 0, 0.3382, 0], ["Au", "4h", 0, 0.1626, 0.5], ["Zn", "2d", 0, 0.5, 0.5]], "relaxed_in": "r²SCAN", "starting_structure": "a calculated one from the Alexandria database"}, "values": {"mean_charges_e": {"Pd": -0.01, "Au": -0.17, "Zn": 0.71}, "mean_basin_volumes_Å3": {"Pd": 15.5, "Au": 18.0, "Zn": 11.4}}, "ground_state": {"method": "r²SCAN", "program": "our DFT code", "energy_above_hull_meV_per_atom": 53, "magnetic_order": "none"}, "run_times": {"this_property": ["Our DFT code, r²SCAN single point with Bader charges (6 atoms, 10×10×10 k-mesh): 26 s on 4 vCPUs (AMD EPYC)."]}}